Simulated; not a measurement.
{"formula": "CuInSe2", "space_group": "I-42d", "property": "point defect", "of": {"defect": "interstitial H"}, "method": {"name": "HSE06 supercell at one k-point, with the atoms relaxed from where r²SCAN left them after a search in PBEsol, and corrected for its size, with r²SCAN's changes of energy in a larger supercell of 128 atoms", "program": "VASP 6.6.1, with our DFT code for the band gap and the permittivities, and pydefect 0.10.1 for the correction", "known_error": "Hydrogen's levels were 0.09 eV from measured ones on average in eight semiconductors; those tests had no larger supercell, no relaxation in the hybrid and no host whose gap r²SCAN closes."}, "notes": ["Charges from +1 to −1 were calculated, in a supercell of 48 atoms whose images lie 10.9 Å apart. There, at one mean-value k-point, away from Γ, VASP relaxed twelve defect structures with PBEsol, and then, with r²SCAN, the best at each charge that the defect held. A relaxation stops, often at its first step in the second functional, once it is predicted to gain under 4 meV more in the first or 8 meV in the second, and that gain is counted. One that runs out of steps may have up to 50 meV left. The size correction (after Kumagai and Oba) uses a static permittivity of 14.3 to 14.7 by axis, from our DFT code's perturbation theory with r²SCAN. That functional gives this crystal next to no gap, so the permittivity is a rough one, from a coarse k-mesh that avoids the points of high symmetry.", "A shallow level's depth isn't the hybrid's own, since the model takes its mass and permittivity from the study in r²SCAN.", "The remaining notes are on the crystal's structure and ground state.", "r²SCAN puts Cu's and Ag's filled d levels too high, so such a compound's gap is typically 0.6 to 1.1 eV too narrow, and can close."], "caution": "Some of these results are doubtful; see the notes after them.", "structure": {"cell": {"a": 5.803, "c": 11.67}, "sites": [["Cu", "4a", 0, 0, 0], ["In", "4b", 0, 0, 0.5], ["Se", "8d", 0.2205, 0.25, 0.125]], "relaxed_in": "r²SCAN", "starting_structure": "a measured one from the Crystallography Open Database"}, "values": {"host_band_gap_eV": 0.86, "stable_charges": [1, 0], "transition_levels": [{"charges": "+1/0", "above_valence_band_eV": 0.86, "below_conduction_band_eV": 0.0, "kind": "shallow donor"}]}, "ground_state": {"method": "r²SCAN", "program": "our DFT code", "energy_above_hull_meV_per_atom": 0, "magnetic_order": "none"}, "notes_on_the_results": {"notes": ["VASP then relaxed the perfect cell and three of the defect's structures in HSE06, on the same lattice. The perfect cell's atoms moved by up to 0.03 Å, which gained 0.13 eV, and the defect's structures were given the same moves beforehand. The valence-band top is the perfect cell's highest level, moved by r²SCAN's step from its k-point to the true top. The gap of 0.86 eV is HSE06's by our DFT code on r²SCAN's structure, plus the 0.11 eV by which relaxing widened it at the cell's k-point.", "With r²SCAN, VASP also relaxed the states that are stable or nearly so in a larger supercell, of 128 atoms whose images lie 16.4 Å apart, and corrected them likewise. That changed their energies by +0.02 eV at +1 and −0.03 eV at −1. HSE06 wasn't run in that cell, and its energies at those charges are given the same changes.", "As the Fermi level rises through the gap, the defect's charge goes from +1 to 0. (+1/0) is shallow: no deeper state of its electron was found, and a hydrogen-like model with a calculated band mass of 0.067 free-electron masses binds it by under 0.01 eV. No negative state was found to be stable in the gap (though the crossing (+1/−1) lies only 0.13 eV inside the conduction band).", "Counting from the valence-band top, the study from r²SCAN's energies, in HSE06's gap of 0.75 eV on r²SCAN's structure, has (+1/0) shallow, under 0.01 eV from the conduction-band bottom by a hydrogen-like model.", "At a charge of +1, it has 1 Se at 1.50 Å.", "At a charge of −1 it can rearrange, but the best such structure that was found misses being stable by 0.27 eV where it comes nearest: it has 2 In at 1.96 Å.", "The defect's own relaxation in HSE06 gained 0.05 eV at +1, 0.11 eV at 0 and 0.02 eV at −1.", "From H₂ gas at 1000 K and 1 bar, whatever else that would form, H⁺ costs 1.07 eV with the Fermi level at the valence-band top.", "Only its likeliest places were calculated, so a lower one may have been missed. With so narrow a gap in r²SCAN the bands are far from parabolic, so the band mass is rough, and so is a shallow level's depth. Only the nearest neighbours are listed, so longer bonds may be left out.", "In r²SCAN the crystal's bands meet or nearly do, so its step to the valence-band top is rough."]}, "run_times": {"this_property": ["Our DFT code, r²SCAN single point (8 atoms, 75 k-points): 8 s on 4 vCPUs (AMD EPYC).", "Our DFT code, HSE06 single point with band energies, 2 runs (8 atoms, 75 k-points): 48 s (bands at 1 k-point) and 62 s (bands at 3 k-points) on 16 vCPUs (AMD EPYC).", "Our DFT code, HSE06 single point (8 atoms, 75 k-points): 34 s on 16 vCPUs (AMD EPYC).", "Our DFT code, r²SCAN single point with band energies (8 atoms, 5×5×5 k-mesh, bands at 4 k-points): 9 s on 4 vCPUs (AMD EPYC).", "Our DFT code, r²SCAN DFPT permittivity and Born charges with their ground state (8 atoms, 75 k-points): 13 min on 4 vCPUs (AMD EPYC).", "Our DFT code, r²SCAN DFPT Γ-point phonons with their ground state (8 atoms, 75 k-points): 11 min on 16 vCPUs (AMD EPYC).", "pydefect, finite-size charge corrections, 16 runs: 2 to 4 s each on 4 vCPUs, summing to 41 s.", "Its runs, timed or not, include those on the perfect crystal, and the semilocal search for the defect's structures."]}}